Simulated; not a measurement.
{"formula": "GaBO3", "space_group": "R-3c", "property": "surface energy and band edges", "of": {"face": "(0 1 -1 2)", "termination": "half a plane of BO, with O at 1.04 Å beneath it as cut"}, "method": {"name": "r²SCAN on a slab, with HSE06 for the band edges that are marked so", "program": "dft", "known_error": "In our tests on ten faces, ionisation energies were on average 0.4 eV off in HSE06 and 0.8 in r²SCAN, and up to 1.1 and 1.7 too low (MgO), and seven faces' affinities 0.3 and 0.4 eV off on average, and up to 0.9 and 1.2; the surface energy is untested."}, "notes": ["The band edges are the crystal's own, and leave out the face's states in the gap.", "The cut leaves half of one plane on each side, and a face that ends in a whole plane can have very different values.", "The cut breaks 8.1 B–O (1.38 Å) and 8.1 Ga–O (1.99 Å) bonds per nm², for the two new faces together.", "The slab is bare and stoichiometric. A learned potential (PET-OMat) chose its cut and starting positions, from which r²SCAN relaxed it, with its middle held. A reconstruction may have been missed.", "The remaining notes are on the crystal's structure and ground state.", "The gap in r²SCAN is typically 20 to 30% too narrow, by our tests."], "caution": "Some of these results are doubtful; see the notes after them.", "values": {"surface_energy_J_per_m2": 1.28, "ionisation_energy_eV": 8.97, "electron_affinity_eV": 3.93, "ionisation_energy_hse06_eV": 9.84, "electron_affinity_hse06_eV": 3.58, "gap_at_face_eV": 3.78, "filled_surface_states_above_valence_top_eV": 0.89, "empty_surface_states_below_conduction_bottom_eV": 0.37, "tensile_surface_stress_averaged_over_directions_N_per_m": 1.7, "outer_atoms_move_out_from_slab_middle_A": {"B": -0.56, "O": -0.16}}, "structure": {"cell": {"a": 4.572, "c": 14.198}, "sites": [["Ga", "6b", 0, 0, 0], ["B", "6a", 0, 0, 0.25], ["O", "18e", 0.301, 0, 0.25]], "relaxed_in": "r²SCAN", "starting_structure": "a measured one from the Crystallography Open Database", "slab": {"atoms": 50, "thickness_A": 17.3, "surface_cell": {"a": 4.57, "b": 5.42, "gamma": 90.0}}}, "ground_state": {"method": "r²SCAN", "program": "dft", "energy_above_hull_meV_per_atom": 0, "magnetic_order": "none"}, "notes_on_the_results": {"notes": ["Relaxing forms new B–O bonds of 1.43 Å in place of severed ones.", "The face's states suggest that broken B–O bonds are left dangling, and a face that rebonds can have a far lower energy and other band edges."]}, "run_times": {"this_property": ["The learned potential PET-OMat, first guess at the structure, which DFT may not use (10 atoms): 9 s on 4 vCPUs (Intel Xeon).", "The learned potential PET-OMat, screening and relaxations of candidate slabs, 3 runs (at most 128 atoms): from 83 s (1 face) to 11 min (13 faces) on 16 vCPUs (AMD EPYC), summing to 15 min.", "r²SCAN relaxation in a fixed cell (40 atoms, 12 k-points, cell with vacuum, 6 steps): 30 s on 4 vCPUs (Intel Xeon 6975P-C).", "r²SCAN single point, 2 runs: 14 s (10 atoms, 150 k-points) and 15 s (40 atoms, 15 k-points, cell with vacuum) on 4 vCPUs.", "r²SCAN relaxation in a fixed cell, 7 runs (cell with vacuum): from 10 s (30 atoms, 12 k-points, 6 steps) to 67 s (100 atoms, 8 k-points, 7 steps) on 16 vCPUs (Intel Xeon), summing to 3.7 min.", "r²SCAN single point, 8 runs (cell with vacuum): from 12 s (30 atoms, 20 k-points) to 46 s (100 atoms, 15 k-points) on 16 vCPUs (Intel Xeon), summing to 3.3 min.", "r²SCAN single point, 6 runs: from 9 s (10 atoms, 140 k-points) to 30 s (60 atoms, 6 k-points, cell with vacuum) on 4 vCPUs (Intel Xeon), summing to 2.0 min.", "r²SCAN single point with band energies, 4 runs (cell with vacuum): from 50 s (60 atoms, 15 k-points, bands at 22 k-points) to 95 s (100 atoms, 15 k-points, bands at 18 k-points) on 16 vCPUs (Intel Xeon), summing to 5.0 min.", "r²SCAN single point with band energies, 2 runs (10 atoms, bands at 1 k-point): 4 s (4×4×4 k-mesh) and 5 s (108 k-points) on 4 vCPUs (Intel Xeon).", "HSE06 single point with band energies (10 atoms, 4×4×4 k-mesh, bands at 1 k-point): 6 s on 16 vCPUs (AMD EPYC 9R45).", "HSE06 single point, 4 runs (cell with vacuum): from 60 s (30 atoms, 9 k-points) to 2.4 min (60 atoms, 6 k-points) on 16 vCPUs (Intel Xeon), summing to 5.8 min.", "Together these used 8.9 vCPU-hours.", "These runs were for 4 cuts of its faces together."]}}